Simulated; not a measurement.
{"formula": "Ba3SbP", "space_group": "P2_1/c", "property": "large polarons", "method": {"name": "r²SCAN+rVV10, by Fröhlich's model and Feynman's solution of it, from the band masses, the Born charges and the vibrations at Γ, with the response to a field in r²SCAN", "program": "dft", "known_error": "In our tests on six simple semiconductors and halides, the electrons' coupling lay within 20% of the value that follows from measurements in five (listed by Devreese, arXiv:cond-mat/0004497) and was half of it in CuCl (whose measured phonon we took from memory), and holes, edges of d or f bands and compounds of Pb, Bi or Po weren't tested."}, "notes": ["Spin–orbit coupling is left out. Where an edge is made of the levels of Sb, other than s levels, it can change that carrier's mass severalfold, and the other values change with the mass.", "Masses are in electron masses, at the polar phonons' energy from each band edge, and α is the Fröhlich coupling. The model leaves out short-range forces, which can trap a carrier whatever its α.", "Here k is in the reciprocal vectors of the cell that is given.", "The remaining notes are on the crystal's structure and ground state.", "Without spin–orbit coupling, a narrow gap in r²SCAN+rVV10 of a compound of Sb, Te, Hg or Tl can be too wide as well as too narrow."], "caution": "Some of these results are doubtful; see the notes after them.", "values": {"electron_frohlich_coupling": 1.72, "electron_polaron_binding_meV": 38, "electron_polaron_mass_m_e": 1.5, "hole_frohlich_coupling": null, "hole_polaron_binding_meV": null, "hole_polaron_mass_m_e": null, "mean_longitudinal_polar_phonon_meV": 21}, "structure": {"cell": {"a": 9.634, "b": 8.948, "c": 9.319, "beta": 100.26}, "sites": [["Ba", "4e", 0.0464, 0.0005, 0.2192], ["Ba", "4e", 0.2602, 0.6109, 0.0783], ["Ba", "4e", 0.3718, 0.2082, 0.9793], ["Sb", "4e", 0.4062, 0.5654, 0.7628], ["P", "4e", 0.0636, 0.216, 0.5159]], "relaxed_in": "r²SCAN+rVV10", "starting_structure": "a calculated one from the Alexandria database"}, "ground_state": {"method": "r²SCAN+rVV10", "program": "dft", "energy_above_hull_meV_per_atom": 29, "magnetic_order": "none"}, "notes_on_the_results": {"notes": ["ε∞ is 8.61 and ε₀ is 19.2, and 1/ε∞ − 1/ε₀, as a mean over directions, is 0.0640. The longitudinal polar modes that screen most lie between 14 and 29 meV.", "Electrons, at a point near k = (0.07, 0, −0.51): the conductivity mass is 1.1, and α uses ⟨√m⟩² = 1.1, over 2 bands. Summed over the polar modes, α is 1.72, and with a mean phonon of 21 meV the length √(ħ/2mω) is 12.7 Å. The polaron is bound by 37.7 meV, and its mass is 1.5. The bands' mixing, which is left out, would make the polaron heavier. By direction and band, the masses run from about 0.57 to 1.9 or more, so one mass stands for them only roughly. Another valley at Γ, 0.10 eV further from the gap, is left out.", "Holes, at the zone-boundary point k = (0.5, 0, 0): the conductivity mass is 0.81, and α uses ⟨√m⟩² = 3.7. Summed over the polar modes, α is 3.10, and with a mean phonon of 22 meV the length √(ħ/2mω) is 6.9 Å. The polaron is bound by 69.7 meV, and its mass is 1.5. By direction and band, the masses run from about 1.1 to 18 or more, so one mass stands for them only roughly. None of these numbers for the holes counts as a value, since in some directions their band turns back short of the energy at which its mass is fitted, which can make the conductivity mass several times too light.", "With so narrow a calculated gap, ε∞ and a light band's mass can be far off, and the polarons' values with them."]}, "run_times": {"this_property": ["r²SCAN+rVV10 finite-difference Γ-point phonons with their ground state (20 atoms, 36 k-points): 12 min on 16 vCPUs (Intel Xeon).", "r²SCAN DFPT permittivity and Born charges with their ground state (20 atoms, 36 k-points, further k-points of its own for the field's response): 3.2 min on 16 vCPUs (Intel Xeon).", "r²SCAN+rVV10 single point with band energies, 8 runs (20 atoms, 36 k-points): from 10 s (bands at 5 k-points) to 60 s (bands at 197 k-points) on 16 vCPUs, summing to 3.4 min.", "Together these used 5.0 vCPU-hours."]}}